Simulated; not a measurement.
{"formula": "AgMg2GaTe4", "space_group": "I-42m", "property": "point defect", "of": {"defect": "Mg vacancy"}, "method": {"name": "HSE06 supercell at one k-point, with the atoms held where r²SCAN+rVV10 left them after a search in PBEsol, and corrected for its size", "program": "VASP 6.6.1, with our DFT code for the band gap and the permittivities, and pydefect 0.10.1 for the correction", "known_error": "This sort of defect wasn't checked systematically, but donors' levels deeper than 0.1 eV were 0.3 eV from measured ones on average, and anion vacancies' 0.5 eV; it binds localised holes less deeply than our study in r²SCAN, by up to 2 eV in the widest gaps."}, "notes": ["Charges from +4 to −2 were calculated, in a supercell of 48 atoms whose images lie 11.9 Å apart. There, at one mean-value k-point, away from Γ, VASP relaxed 29 defect structures with PBEsol, and then, with r²SCAN+rVV10, the best at each charge that the defect held. A relaxation stops, often at its first step in the second functional, once it is predicted to gain under 4 meV more in the first or 8 meV in the second, and that gain is counted. One that runs out of steps may have up to 50 meV left. The size correction (after Kumagai and Oba) uses a static permittivity of 8.9.", "The remaining notes are on the crystal's structure and ground state.", "r²SCAN+rVV10 puts Cu's and Ag's filled d levels too high, so such a compound's gap is typically 0.6 to 1.1 eV too narrow, and can close.", "With spin–orbit coupling a gap in r²SCAN+rVV10 is usually too narrow, so it needn't be nearer the real one than the gap without."], "caution": "Some of these results are doubtful; see the notes after them.", "structure": {"cell": {"a": 6.403, "c": 12.398}, "sites": [["Ag", "2a", 0, 0, 0], ["Mg", "4d", 0, 0.5, 0.25], ["Ga", "2b", 0, 0, 0.5], ["Te", "8i", 0.2383, 0.2383, 0.3792]], "relaxed_in": "r²SCAN+rVV10", "starting_structure": "a calculated one from the Alexandria database"}, "values": {"host_band_gap_eV": 2.18, "stable_charges": [0, -1, -2], "further_charges_may_be_stable": true, "transition_levels": [{"charges": "0/-1", "above_valence_band_eV": null, "below_conduction_band_eV": null}, {"charges": "-1/-2", "above_valence_band_eV": 0.76, "below_conduction_band_eV": 1.42}]}, "ground_state": {"method": "r²SCAN+rVV10", "program": "our DFT code", "energy_above_hull_meV_per_atom": 15, "magnetic_order": "none"}, "notes_on_the_results": {"notes": ["VASP then ran HSE06 on seven of the defect's structures and on the perfect cell, with the atoms held. Those are the states that were stable in r²SCAN or might become so, and the hybrid hasn't tested any other charge. The valence-band top is the perfect cell's highest level, moved by r²SCAN's step from its k-point to the true top, and the gap of 2.2 eV is HSE06's by our DFT code. These values leave out spin–orbit coupling, which narrows the ground state's gap by 0.20 eV.", "A carrier is widely spread in the hybrid. In so small a cell its exchange with itself and the size correction then make its level too deep, so that isn't settled. In our tests such acceptors came out 0.15 to 0.35 eV deeper than measured.", "A charge of +2 isn't counted, since its last carriers may belong to the host, and stay near the defect only in so small a cell. But it may be a real state of the defect.", "As the Fermi level rises through the gap, the defect's charge seems to go from +2 to 0, then −1, then −2. (+2/0) isn't settled, and came out 0.24 eV above the valence-band top and 1.94 eV below the conduction-band bottom. It takes more than one electron at once (negative U), and there the charge +1 lies 0.35 eV higher. (0/−1) isn't settled, and came out 0.33 eV above the valence-band top and 1.84 eV below the conduction-band bottom. (−1/−2) lies 0.76 eV above the valence-band top and 1.42 eV below the conduction-band bottom.", "Counting from the valence-band top, the study from r²SCAN+rVV10's energies, in the same gap, has (+2/0) not settled; (0/−1) not settled; (−1/−2) at 0.94 eV. That study's energy at a charge of −1 isn't plain r²SCAN's, whose self-interaction tends to spread a carrier. The trapped hole's energy is taken from its orbital, as calculated in the same structure without that carrier. Not all of that study's levels are settled.", "At a charge of −2, its 4 nearest Te (at first 2.78 Å away) move about 0.25 Å inwards. At a charge of −1, with one unpaired electron and 40% of the atoms' spin on one Te, its 4 nearest Te (at first 2.78 Å away) move by 0.1 to 0.3 Å inwards. At a charge of 0, with two unpaired electrons and 56% of the atoms' spin on four Te, its 4 nearest Te (at first 2.78 Å away) move about 0.25 Å inwards. At a charge of +2, one Te atom nearby moves 3.4 Å, into the empty site, and then has 3 Te at 2.91 to 3.00 Å.", "At a charge of 0 a carrier has a wide orbital, which in so small a cell gains up to 0.09 eV too much by exchange with itself, so it may be bound that much less. With self-interaction taken out, the study in r²SCAN traps a hole 0.94 eV from the valence-band top, at a charge of −1. Methods can differ by half an eV or more on such a carrier, even on one structure.", "At a charge of 0 or above, the vacancy's holes can bond the anions around it in many ways. So further starting structures brought those anions together, or moved one towards the empty site. The most promising new structures, if any, were also relaxed in r²SCAN+rVV10, and count where it finds them clearly lower. A still lower one isn't ruled out. That near the valence-band top, and at so high a charge, (+2/0) may not lie in the gap at all, given the error of the correction for the cell's size.", "Each charge's spin was chosen at a k-point that splits degenerate levels, and in PBEsol unless another came close there, so a higher one may be the true one. At a charge of +2 it has in effect become Te on Mg's site beside a vacancy of Te. No barrier to that change was calculated, so a plain vacancy may persist, with other levels. Only the nearest neighbours are listed, so longer bonds may be left out.", "The study in r²SCAN has these doubts, which the hybrid hasn't tested. With the Fermi level at the valence-band top, Ga on Mg's site and a distant vacancy of Ga together cost 0.5 eV less, so there this vacancy may turn into such a pair."]}, "run_times": {"this_property": ["Our DFT code, r²SCAN single point, 2 runs (8 atoms): 10 s (36 k-points) and 12 s (147 k-points) on 4 vCPUs (AMD EPYC).", "Our DFT code, r²SCAN single point with band energies, 3 runs (8 atoms): from 8 s (36 k-points, bands at 3 k-points) to 14 s (36 k-points, bands at 39 k-points) on 4 vCPUs (AMD EPYC), summing to 35 s.", "Our DFT code, HSE06 single point with band energies (8 atoms, 75 k-points, bands at 2 k-points): 93 s on 16 vCPUs (AMD EPYC).", "Our DFT code, r²SCAN DFPT Γ-point phonons, permittivity and Born charges with their ground state (8 atoms, 75 k-points, 7×7×7 k-mesh for the density and further k-points of its own for the field's response): 78 s on 16 vCPUs (AMD EPYC).", "pydefect, finite-size charge corrections, 43 runs: 2 to 3 s each on 4 vCPUs, summing to 1.7 min.", "Its runs, timed or not, include those on the perfect crystal, and the semilocal search for the defect's structures."]}}